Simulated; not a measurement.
{"formula": "Ca2Al3Ge", "space_group": "Pmm2", "property": "Bader charges", "method": {"name": "r²SCAN, with Bader's analysis of the density", "program": "our DFT code", "known_error": "In our tests on over 100 crystals, our DFT code's and VASP's mean charges of an element differed by 0.01 e in the median, and by about 0.3 e at most, in perchlorates, where our DFT code's match a calculation with all the electrons."}, "notes": ["A Bader charge is not an oxidation state: in a salt it's usually smaller, and in an alloy it also counts how the atoms share the space.", "Our own script averages the atoms' charges, and gives any maximum of the density on a bond between two like atoms of a non-metal or metalloid to those atoms.", "Electrons between the atoms, as in an electride, count as an atom's unless the density has a maximum there."], "caution": "Some of these results are doubtful; see the notes after them.", "structure": {"cell": {"a": 4.331, "b": 4.451, "c": 7.494}, "sites": [["Ca", "1a", 0, 0, 0], ["Ca", "1c", 0.5, 0, 0.491], ["Al", "1b", 0, 0.5, 0.3287], ["Al", "1b", 0, 0.5, 0.6648], ["Al", "1d", 0.5, 0.5, 0.831], ["Ge", "1d", 0.5, 0.5, 0.1609]], "relaxed_in": "r²SCAN", "starting_structure": "a guess, made by putting other elements into a known structure and scaling its cell"}, "values": {"mean_charges_e": {"Ca": 1.38, "Al": null, "Ge": -2.39}, "mean_basin_volumes_Å3": {"Ca": 15.4, "Al": 21.3, "Ge": 39.5}, "electrons_outside_the_atoms_per_formula_unit": null}, "ground_state": {"method": "r²SCAN", "program": "our DFT code", "energy_above_hull_meV_per_atom": 73, "magnetic_order": "none"}, "notes_on_the_results": {"notes": ["The density has maxima away from the nuclei, whose 1.43 electrons per formula unit belong to no atom.", "Some are so faint that a small change of the density could remove them. Al has +0.35 e with them and about −0.13 without, so its charge is not settled.", "The basins leave out 7% of the cell, where the density is under 0.001 electrons per bohr³ or belongs to no atom.", "The remaining notes are on the crystal's structure and ground state.", "Another structure of this formula, one from Alexandria in space group R-3m, lies 19 meV per atom below the crystal."]}, "run_times": {"this_property": ["Our DFT code, r²SCAN single point with Bader charges (6 atoms, 630 k-points): 22 s on 4 vCPUs (Intel Xeon)."]}}